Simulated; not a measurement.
{"formula": "Ti7Rh", "space_group": "Immm", "property": "phonon-limited electrical resistivity", "method": {"name": "An attempt at harmonic phonons and their coupling to the electrons by linear response in r²SCAN, without spin–orbit coupling, and then at the Boltzmann equation, whose result our own script scales to the converged plasma energy", "program": "dft", "known_error": "In our tests it gave 0.35 to 1.6 times the measured resistivities of 37 compounds, and typically 0.85 times."}, "notes": ["Its metals are perfectly ordered here, and a real alloy of them may not be. The resistivity is the ordered model's. Scattering by disorder is left out, and can far outweigh the phonons', so the disordered alloy's may be many times higher.", "The DFT code relaxed the crystal again in r²SCAN, where its volume is the same. Linear response gave its harmonic phonons and their coupling to the electrons, on a mesh that stands for a supercell 14 Å wide. The electrons' smearing of 0.4 eV, with which the phonons were calculated, can hide a weak charge-density wave. For the sums over the Fermi surface, the phonons and their coupling were interpolated onto a much denser mesh."], "caution": "Some of these results are doubtful; see the notes after them.", "structure": {"cell": {"a": 3.091, "b": 4.525, "c": 18.902}, "sites": [["Ti", "2a", 0, 0, 0], ["Ti", "4i", 0, 0, 0.2644], ["Ti", "4j", 0.5, 0, 0.1312], ["Ti", "4j", 0.5, 0, 0.3894], ["Rh", "2c", 0.5, 0.5, 0]], "relaxed_in": "r²SCAN", "starting_structure": "a calculated one from the Alexandria database"}, "values": {"resistivity_300K_microohm_cm": null}, "ground_state": {"method": "r²SCAN", "program": "dft", "energy_above_hull_meV_per_atom": 48, "magnetic_order": "antiferromagnetic"}, "notes_on_the_results": {"notes": ["No value is given. The ground state has moments, which a run in PBEsol didn't keep, and this calculation is of the crystal without them.", "The run's numbers follow all the same. They may be far off.", "By the Boltzmann equation, phonons give a perfect crystal 137 μΩ cm at 300 K, as the inverse of its mean conductivity. It is 95.4 along a, 152 along b and 210 along c.", "Carriers, in r²SCAN: a plasma energy of 3.35 eV, 1.23 states per eV per atom at the Fermi level, and a root mean square speed of 0.24 × 10⁶ m/s. The plasma energy is a root mean square over directions. It is 4.26 along a, 2.98 along b and 2.59 along c.", "Scattering: λ = 1.51, and λ_tr = 1.55 with each collision counted by how much it turns the current. Half of λ_tr comes from phonons under 11.7 meV. The lifetime, by Drude's formula, is 3.17 fs.", "In μΩ cm, the resistivity is 1207 λ_tr over the square of the plasma energy in eV, times 0.97 for how fully 300 K excites the phonons, and times 0.85 for the rest: the current favours the states that scatter least, and the bands change within kT of the Fermi level. With only the temperature and the phonons' excitation changed, as in Ziman's formula, it rises by 0.355% per K at 300 K, and falls to 24.9 μΩ cm at 77 K, where that formula errs high. Half of the resistivity at 77 K comes from phonons under 9.8 meV.", "The mean free path, weighted by the current, is 1.15 nm. That is so short that a real crystal's resistivity would begin to saturate, below this value. A square wire 8 nm wide along a, the best of three directions at right angles, would have 104 μΩ cm, if its walls scatter every electron diffusely. Wires in other directions may differ: in our two tests on cubic metals, they gave up to 7% more in NiAl, and about twice as much in ReO₃.", "By Drude's formula, the resistivity is scaled from the plasma energy on the Fermi surface's mesh to the converged one. The mean free path isn't scaled, and its change with the mesh isn't given. With an eighth of the points on the mesh for the Fermi surface, the resistivity comes out 2% lower, and changes by up to 3% along single directions, and the wire's differs by 2%. The full mesh's density of states is within 3% of the converged one. The phonons' own mesh wasn't refined. The phonons were calculated directly at none of the wavevectors that would double the primitive cell, so an instability there could be missed.", "Its λ is over 1.3, and one so large is often overstated. In our test, three compounds with one got about two to four times the λ that measurements give. The resistivity rises with λ. Spin fluctuations are left out, and if they are strong here they would add to the resistivity.", "The remaining notes are on the crystal's structure and ground state.", "Only some starts reach its moments, and DFT often gives such a metal moments that the real one lacks, so this one's may not be real."]}, "run_times": {"this_property": ["r²SCAN single point, 2 runs (8 atoms): 6 s (80 k-points) and 22 s (720 k-points) on 4 vCPUs (Intel Xeon).", "r²SCAN relaxation (8 atoms, 336 k-points, 6 steps): 20 s on 16 vCPUs (Intel Xeon).", "r²SCAN DFPT electron–phonon coupling with its ground state, Boltzmann resistivity and Eliashberg equations (8 atoms, 120 k-points, 15-point q-mesh, 3,240-point fine k- and q-mesh): 25 min on 60 vCPUs (Intel Xeon).", "Together these used 25 vCPU-hours."]}}